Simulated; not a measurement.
{"formula": "AgHg2BS4", "space_group": "Pmn2_1", "property": "point defect", "of": {"defect": "Hg on Ag's site"}, "method": {"name": "r²SCAN supercell at one k-point, searched from several starting structures in PBEsol, corrected for its size, and set against HSE06's band edges", "program": "VASP 6.6.1, with our DFT code for the band edges and the permittivity, and pydefect 0.10.1 for the correction"}, "notes": ["Charges from +1 to −1 were calculated, in a supercell of 64 atoms whose images lie 12.1 Å apart. There, at one mean-value k-point, away from Γ, VASP relaxed twelve defect structures with PBEsol, and then, with r²SCAN, the best at each charge that the defect held. A relaxation stops, often at its first step in the second functional, once it is predicted to gain under 4 meV more in the first or 8 meV in the second, and that gain is counted. One that runs out of steps may have up to 50 meV left. The size correction (after Kumagai and Oba) uses a static permittivity of 14 to 23 by axis.", "Only the nearest neighbours are listed, so longer bonds may be left out.", "The remaining notes are on the crystal's structure and ground state.", "r²SCAN puts Cu's and Ag's filled d levels too high, so such a compound's gap is typically 0.6 to 1.1 eV too narrow, and can close."], "values": {"host_band_gap_eV": 1.64, "stable_charges": [1, -1], "transition_levels": [{"charges": "+1/-1", "above_valence_band_eV": 1.5, "below_conduction_band_eV": 0.14}], "formation_energy_with_fermi_level_at_valence_band_top_eV": {"+1": -0.74, "-1": 2.26}, "formation_energy_with_fermi_level_in_mid_gap_eV": 0.08, "growth_for_these_energies": {"favours_the_defect": "most", "chemical_potentials_from_elements_at_0_K_eV": {"Hg": -0.01, "Ag": 0.0}, "in_equilibrium_with": ["the phases into which the crystal would decompose, in its place", "elemental Ag", "solid HgS from the Materials Project", "solid AgBS₂ (structure by analogy)", "solid B₂S₃ from our own calculations"]}, "opposite_growth": {"chemical_potentials_from_elements_at_0_K_eV": {"Hg": -0.3, "Ag": -0.11}, "in_equilibrium_with": ["the phases into which the crystal would decompose, in its place", "solid HgS from the Materials Project", "solid AgBS₂ (structure by analogy)", "solid BS₂", "solid Ag₃BS₃ (structure by analogy)"], "adds_to_formation_energy_eV": 0.18}}, "structure": {"cell": {"a": 7.796, "b": 6.621, "c": 6.456}, "sites": [["Ag", "2a", 0, 0.148, 0], ["Hg", "4b", 0.2432, 0.2992, 0.4694], ["B", "2a", 0, 0.8108, 0.4944], ["S", "2a", 0, 0.0816, 0.6084], ["S", "2a", 0, 0.8099, 0.1947], ["S", "4b", 0.2088, 0.6784, 0.5848]], "relaxed_in": "r²SCAN", "starting_structure": "a calculated one from the Alexandria database"}, "ground_state": {"method": "r²SCAN", "program": "our DFT code", "energy_above_hull_meV_per_atom": 29, "magnetic_order": "none"}, "notes_on_the_results": {"notes": ["Aligned by the mean electrostatic potential, HSE06's valence-band top lies 0.43 eV below r²SCAN's, and its conduction-band bottom 0.23 eV above r²SCAN's, whose gap is 0.98 eV with the supercell's settings. These values leave out spin–orbit coupling, which narrows the ground state's gap by 0.02 eV. Unless it is said below, a deep level stays put while those edges move, so its depth changes by that edge's shift.", "The level (+1/−1) takes more than one electron at once (negative U), and there the charge 0 lies 0.13 eV higher by a hydrogen-like estimate.", "At a charge of +1, it has 4 S at 2.56 to 2.62 Å, where Ag had 4 S at 2.57 to 2.60 Å. At a charge of −1, it has 3 S at 2.62 to 2.87 Å and 2 Hg at 2.66 to 3.17 Å, where Ag had 4 S at 2.57 to 2.60 Å (of which 1 S is now 3.66 Å away), and lies 0.3 Å off the site, and one Hg atom has moved 1.5 Å towards the defect's site.", "These energies put the crystal 29 meV per atom above its competing phases of other formulas, which is within the functional's error, so it is taken as level with them, which narrows the chemical potentials' range or fixes them.", "With the Fermi level less than 0.74 eV above the valence-band top its energy is below zero, so it would form until it had pushed the Fermi level back."], "on_the_method": {"known_error": "This sort of defect wasn't checked systematically, but donors' levels deeper than 0.1 eV were 0.4 eV from measured ones on average, and anion vacancies' 0.6 eV; formation energies were 0.5 eV off for Schottky and Frenkel pairs, nearly all in halides, and a like calculation of neutral oxygen vacancies was 0.8 eV off."}}, "run_times": {"this_property": ["Our DFT code, r²SCAN single point (16 atoms, 36 k-points): 16 s on 4 vCPUs (Intel Xeon 6975P-C).", "Our DFT code, HSE06 single point with band energies (16 atoms, 54 k-points, bands at 2 k-points): 3.2 min on 16 vCPUs (AMD EPYC).", "Our DFT code, r²SCAN single point with band energies (16 atoms, 64 k-points, bands at 4 k-points): 21 s on 4 vCPUs (AMD EPYC).", "Our DFT code, r²SCAN DFPT Γ-point phonons, permittivity and Born charges with their ground state (16 atoms, 72 k-points, 294-point k-mesh for the density and further k-points of its own for the field's response): 2.9 min on 16 vCPUs (AMD EPYC).", "Our DFT code, r²SCAN DFPT Γ-point phonons with their ground state (16 atoms, 256 k-points): 3.3 min on 16 vCPUs (AMD EPYC).", "pydefect, finite-size charge corrections, 17 runs: 2 to 4 s each on 4 vCPUs (AMD EPYC), summing to 53 s.", "Its runs, timed or not, include those on the perfect crystal, and any on an element, but not those behind its hull of competing phases."]}}